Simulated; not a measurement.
{"formula": "MgB12C2", "space_group": "Imma", "property": "point defect", "of": {"defect": "Mg vacancy"}, "method": {"name": "r²SCAN supercell at one k-point, searched from several starting structures in PBEsol, corrected for its size, and set against HSE06's band edges", "program": "VASP 6.6.1, with our DFT code for the band edges and the permittivity, and pydefect 0.10.1 for the correction"}, "notes": ["Charges from +2 to −2 were calculated, in a supercell of 120 atoms whose images lie 9.7 Å apart. There, at one mean-value k-point, away from Γ, VASP relaxed ten defect structures with PBEsol, and then, with r²SCAN, the best at each charge that the defect held. A relaxation stops, often at its first step in the second functional, once it is predicted to gain under 4 meV more in the first or 8 meV in the second, and that gain is counted. One that runs out of steps may have up to 50 meV left. The size correction (after Kumagai and Oba) uses a static permittivity of 10.1 to 14.4 by axis.", "The remaining notes are on the crystal's structure and ground state.", "The gap in r²SCAN is typically 20 to 30% too narrow, by our tests."], "caution": "Some of these results are doubtful; see the notes after them.", "values": {"host_band_gap_eV": 2.94, "stable_charges": null, "transition_levels": [{"charges": "-1/-2", "above_valence_band_eV": null, "below_conduction_band_eV": null}], "formation_energy_with_fermi_level_at_valence_band_top_eV": {"-1": null, "-2": 3.37}, "formation_energy_with_fermi_level_in_mid_gap_eV": 0.43, "growth_for_these_energies": {"favours_the_defect": "most", "chemical_potentials_from_elements_at_0_K_eV": {"Mg": -1.53}, "in_equilibrium_with": ["solid B₄C from the Materials Project", "solid Mg₂B₂₄C from the Materials Project"]}, "opposite_growth": {"chemical_potentials_from_elements_at_0_K_eV": {"Mg": -0.19}, "in_equilibrium_with": ["solid MgB₂C₂ from the Materials Project", "solid MgB₂ from the Materials Project"], "adds_to_formation_energy_eV": 1.34}}, "structure": {"cell": {"a": 5.603, "b": 9.802, "c": 7.916}, "sites": [["Mg", "4e", 0, 0.25, 0.1379], ["B", "8h", 0, 0.0936, 0.6814], ["B", "8h", 0, 0.1671, 0.4794], ["B", "16j", 0.1615, 0.0641, 0.3396], ["B", "16j", 0.2396, 0.085, 0.948], ["C", "8h", 0, 0.1619, 0.871]], "relaxed_in": "r²SCAN", "starting_structure": "a calculated one from the Materials Project"}, "ground_state": {"method": "r²SCAN", "program": "our DFT code", "energy_above_hull_meV_per_atom": 0, "magnetic_order": "none"}, "notes_on_the_results": {"notes": ["Aligned by the mean electrostatic potential, HSE06's valence-band top lies 0.50 eV below r²SCAN's, and its conduction-band bottom 0.03 eV above r²SCAN's, whose gap is 2.40 eV with the supercell's settings. Unless it is said below, a deep level stays put while those edges move, so its depth changes by that edge's shift.", "The level (−1/−2) isn't settled: at a charge of −1, its hole might trap itself in so polar a crystal, and no distortion that would trap it was calculated. At a charge of 0 the hole has a wide orbital made of the band's own states, so that hole's energy is counted from the valence-band top, and moves with it from r²SCAN to HSE06.", "At a charge of 0, its 2 nearest C (at first 2.28 Å away) move about 0.05 Å outwards, and its 12 nearest B (at first 2.58 to 2.64 Å away) move by under 0.05 Å on average. At a charge of −2, its 2 nearest C (at first 2.28 Å away) move by under 0.05 Å on average, and its 12 nearest B (at first 2.58 to 2.64 Å away) move by under 0.05 Å on average.", "These further numbers aren't settled. A state at a charge of −1 isn't counted, since a carrier might trap itself more deeply. If it is counted, then by r²SCAN's own states, at 0, −1 and −2, (0/−1) lies 0.16 eV above the valence-band top, and (−1/−2) lies 0.45 eV above the valence-band top. A carrier in a wide orbital is counted from its band edge there, and moves with it from r²SCAN to HSE06. The energy of so spread a hole depends on the cell. At its one k-point, the perfect crystal's highest filled level lies 0.22 eV below the valence-band top.", "Whether a charge more positive than −1 is stable isn't known, since that turns on an energy that this method can't give.", "These numbers aren't settled, and are only for information. The charges that came out stable are 0 and −2. With the Fermi level at the valence-band top, the formation energy came out at 2.76 eV at a charge of 0 and 3.12 eV or less at −1. A bound isn't a run's energy, but that of the next charge with a weakly bound carrier added. Counted from the valence-band top, the runs put the level (0/−2) at 0.30 eV.", "With the Fermi level less than 1.26 eV below the conduction-band bottom its energy is below zero, so it would form until it had pushed the Fermi level back.", "HSE06 often makes so wide a gap too narrow, by a few tenths of an eV or, in the widest, by over 2 eV, so levels may lie further from one edge or both than is given, and one just inside the true gap may be missed. The edges' error also passes into the formation energies of charged states, and of those with a shallow or localised carrier."], "on_the_method": {"known_error": "This sort of defect wasn't checked systematically, but donors' levels deeper than 0.1 eV were 0.4 eV from measured ones on average, and anion vacancies' 0.6 eV; formation energies were 0.5 eV off for Schottky and Frenkel pairs, nearly all in halides, and a like calculation of neutral oxygen vacancies was 0.8 eV off."}}, "run_times": {"this_property": ["Our DFT code, r²SCAN single point (30 atoms, 45 k-points): 6 s on 4 vCPUs (AMD EPYC).", "Our DFT code, HSE06 single point with band energies (30 atoms, 45 k-points, bands at 8 k-points): 70 s on 16 vCPUs (AMD EPYC).", "Our DFT code, r²SCAN single point with band energies (30 atoms, 75 k-points, bands at 4 k-points): 7 s on 4 vCPUs (AMD EPYC).", "Our DFT code, r²SCAN DFPT Γ-point phonons, permittivity and Born charges with their ground state (30 atoms, 75 k-points, further k-points of its own for the field's response): 52 s on 16 vCPUs (AMD EPYC).", "pydefect, finite-size charge corrections, 10 runs: 2 to 4 s each on 4 vCPUs (AMD EPYC), summing to 30 s.", "Its runs, timed or not, include those on the perfect crystal, and any on an element, but not those behind its hull of competing phases."]}}